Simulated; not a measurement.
{"step": "CH3NH2* → CH3* + NH2*", "face": "ZrSi₂(021)", "about": "Part of a network of reactions for the thermal atomic layer deposition of ZrSi2 on itself. The slab was cut from the crystal at rev-vdW-DF2's lattice (a = 3.698, b = 14.789, c = 3.674 Å), and is 8.9 Å thick, with its lowest 56% of atoms held and Si outermost. In rev-vdW-DF2 it had the lowest surface energy, by only 2.8%, of 36 endings of 9 low-index faces that aren't polar, each in its smallest cell, at chemical potentials midway between those of the film's equilibria with its two neighbouring solids. In rev-vdW-DF2's tests of this slab with Cl, CO and an adatom, a finer k-mesh than the energies' moved an energy of adsorption by up to 0.02 eV (1.3%), a wider cell (where the site was the same) by 0.03 eV (2.3%), and more held layers by 0.10 eV (7.1%), where the percentages are of those energies' mean size. By rev-vdW-DF2's static energies this ending would take up more Si even at the film's Si-poor limit, so a lone fragment here binds to a face that would probably be partly covered.", "method": "Plane-wave PAW DFT in our DFT code. rev-vdW-DF2 made the structures and vibrations, from starts that learned potentials proposed, and r²SCAN+rVV10, optB88-vdW and RPBE are single points on those structures. optB88-vdW is close kin to rev-vdW-DF2, so their agreement shows little, and RPBE has no dispersion, so it binds large fragments too weakly. A star marks what is adsorbed. Each fragment is alone in its cell on a clean face, where a film that grows is crowded and rough. Energies are electronic, with no zero-point energy unless they say so. The slab is Zr18Si36, with its lowest 30 atoms held, in a cell of 0.92 nm² by 25 Å, with a dipole correction. Its k-mesh is 2×2 shifted for structures and 3×3 for energies, which are extrapolated from a Gaussian smearing of 0.2 eV. Each energy had a search for lower electronic states. rev-vdW-DF2's also tested for a magnet, and the other methods have spin only where it found one. Wavenumbers are with the slab held still, so by the reduced mass the stretch of a bond to one of its atoms is too low, by up to about half where that atom is much the lighter. Reactants and products are each at their lowest found, and apart, from runs that aren't among those timed here. Free molecules and solids were relaxed in rev-vdW-DF2 too, in cells and meshes of their own, and each method has one cutoff for them and the slab. Atoms count as bonded within 1.22 times the sum of their covalent radii plus 0.1 Å, and hollows of different stacking aren't told apart.", "search": "The learned potential PET-MAD began 18 scans and 40 guesses with the bonds half made, and refined the lowest, which it also tried at 24 other places. Another learned potential climbed from 32 copies of the lowest tops. DFT tried 2 of the lowest paths, and a lower one may exist. Moves between sites and conformers are taken to be faster than the step. One calculator jumped between all these structures, which is the likely cause of any warning on its trajectory's energy.", "known_errors": ["Against 15 barriers of small molecules on Ru, Rh, Ir and NiAl, derived from measurements (three are those of functionals that match molecular beams, one of them RPBE), the mean absolute error was 0.41 eV (46% of the mean size) in rev-vdW-DF2, 0.50 (55%) in r²SCAN+rVV10, 0.35 (39%) in optB88-vdW and 0.16 (18%) in RPBE. On average rev-vdW-DF2 put the 7 from the gas 0.56 eV (77%) too low, the 5 splittings on the surface 0.29 eV (31%) too low and the 3 recombinations 0.28 eV (22%) too high. In rev-vdW-DF2, 29 differences between them of over 0.2 eV (0.87 on average) were 58% off, and 86% had the right sign. So rev-vdW-DF2 missed our pass mark (0.2 eV and 25%, with differences under 50% off and 85% right in sign). RPBE met it. Trends between faces are barely tested. No measured case had a halogen, a precursor or a large ligand, or was on Mo or a silicide.", "A random 162 steps were searched again on PET-MAD alone, about three times as hard and from another seed. In rev-vdW-DF2 its top was over 0.1 eV lower (about 14% of a typical barrier) in 24, and that much higher in 11. Only 10 of the lower ones were converged saddles that lead to the products, and those were at most 0.5 eV lower.", "As a test of the program alone, VASP made r²SCAN+rVV10 single points on the same structures for 1099 steps of smaller fragments without spin. Its barriers differed from our DFT code's by a mean 0.004 eV (0.6% of their mean size), and by at most 0.03."], "outcome": "The top is a saddle that was converged on DFT's forces, with a negative curvature along its mode. DFT relaxations from its two sides gave the structures before and after it. Those could stop at 0.05 eV/Å, so either may be a shelf and no true minimum.", "top_above_the_reactants_eV": {"rev-vdW-DF2": 1.47, "r²SCAN+rVV10": 1.35, "optB88-vdW": 1.44, "RPBE": 1.42, "range": "0.12 eV, 8% of their mean size (0.12 eV without RPBE)"}, "top_above_the_free_molecule_eV": {"rev-vdW-DF2": 0.39, "r²SCAN+rVV10": 0.22, "optB88-vdW": 0.35, "RPBE": 0.97, "range": "0.75 eV, 155% of their mean size (0.17 eV without RPBE)", "signs": "agree"}, "reaction_energy_eV": {"rev-vdW-DF2": -1.8, "r²SCAN+rVV10": -2.06, "optB88-vdW": -1.77, "RPBE": -1.62, "range": "0.44 eV, 24% of their mean size (0.29 eV without RPBE)", "signs": "agree"}, "rates": {"about": "By transition-state theory, at kT/h over the highest in free energy of the top and the two sides, with no tunnelling, diffusion or count of equivalent paths. Where two fragments meet, a constant is per site, and is to be multiplied by both coverages. The adsorbate's atoms vibrate harmonically on a rigid slab, with imaginary modes and those under 50 cm⁻¹ raised to that, which understates the entropy of what is loosely bound.", "°C": [200, 300, 400], "forward": {"rev-vdW-DF2_zero_point_change_to_the_top_eV": -0.19, "rev-vdW-DF2_prefactor_over_the_top_at_300_°C_per_s": "6.3e+13", "log10_rate_constant_per_s": {"rev-vdW-DF2": [0.1, 2.6, 4.4], "r²SCAN+rVV10": [1.3, 3.6, 5.3], "optB88-vdW": [0.3, 2.8, 4.6], "RPBE": [0.6, 3.0, 4.8], "range": [1.2, 1.0, 0.9], "range_without_RPBE": [1.2, 1.0, 0.9]}}, "backward": {"rev-vdW-DF2_zero_point_change_to_the_top_eV": -0.07, "rev-vdW-DF2_prefactor_over_the_top_at_300_°C_per_s": "1.8e+14", "log10_rate_constant_per_s": {"rev-vdW-DF2": [-19.9, -13.9, -9.6], "r²SCAN+rVV10": [-21.5, -15.1, -10.7], "optB88-vdW": [-19.3, -13.4, -9.2], "RPBE": [-17.5, -11.8, -7.9], "range": [4.0, 3.3, 2.8], "range_without_RPBE": [2.2, 1.7, 1.5]}}, "from_the_gas": {"about": "Of an ideal gas that is trapped at every collision, and then either leaves or takes this step, on 15 sites a nm².", "collisions_per_site_and_s_at_10_Pa": [14000.0, 13000.0, 12000.0], "log10_chance_per_collision": {"rev-vdW-DF2": [-6.2, -5.4, -4.9], "r²SCAN+rVV10": [-4.3, -3.9, -3.6], "optB88-vdW": [-5.7, -5.0, -4.5], "RPBE": [-12.3, -10.5, -9.2], "range": [8.0, 6.6, 5.6], "range_without_RPBE": [1.9, 1.5, 1.3]}}}, "in_rev-vdW-DF2": {"apart": {"CH3NH2*": "N to 1 Zr", "CH3*": "C to 1 Si and 1 Zr; H to 1 Zr", "NH2*": "N to 1 Si and 1 Zr"}, "along_the_path": {"before": {"eV_against_the_top_on_the_structures_mesh": -1.36, "parting_C1–N5_Å": 1.49, "bonded": "N to 1 Si"}, "top": {"eV_against_the_top_on_the_structures_mesh": 0.0, "parting_C1–N5_Å": 2.25, "bonded": "N to 1 Si and 1 Zr"}, "after": {"eV_against_the_top_on_the_structures_mesh": -3.06, "parting_C1–N5_Å": 3.83, "bonded": "C to 1 Si and 1 Zr; H to 1 Zr; N to 1 Si and 1 Zr"}}, "at_the_top": {"bonds_to_the_slab_Å": {"N5–Si(s)": [1.82], "N5–Zr(s)": [2.73]}, "own_bonds_Å": {"C1–H2": 1.09, "C1–H3": 1.09, "C1–H4": 1.09, "N5–H6": 1.02, "N5–H7": 1.02}, "bader_charge_e": -0.51, "bader_charges_e": {"C1": -0.05, "H2": 0.05, "H3": 0.04, "H4": 0.05, "N5": -1.39, "H6": 0.4, "H7": 0.4}, "work_function_eV": {"clean": 4.95, "with_it": 4.21}, "d_band_centre_of_the_bonded_atoms_when_clean_eV": 1.3, "moment_of_the_cell_μB": 0.54, "largest_move_of_a_slab_atom_Å": 0.24, "wavenumbers_cm-1": "542i 58 72 90 143 161 455 539 551 611 657 810 841 1363 1367 1465 3011 3179 3182 3321 3433", "structure_Å": "C1 0.00 0.00 2.75; H2 -0.16 -1.06 2.57; H3 -0.59 0.48 3.53; H4 0.97 0.42 2.51; N5 -1.06 0.74 0.92; H6 -1.92 0.29 1.25; H7 -0.95 1.70 1.26; Zr(s) -2.55 1.73 -1.14; Si(s) -0.24 0.19 -0.61"}}, "notes": ["No barrier was sought between the gas and its adsorbed state."], "run_times": ["a search for a fragment's poses with the learned potential PET-MAD (61 atoms): 139 s on 16 vCPUs (AMD EPYC).", "a search for a step's saddles with the learned potential PET-MAD (61 atoms): 500 s on 16 vCPUs (Intel Xeon).", "rev-vdW-DF2 search for a saddle and its ends in our DFT code, with the learned potential PET-MAD choosing the steps, 2 runs (61 atoms): 529 to 630 s each on 16 vCPUs (AMD EPYC, Intel Xeon).", "rev-vdW-DF2 relaxation of a slab in our DFT code (54 atoms): 18 s on 16 vCPUs (AMD EPYC).", "rev-vdW-DF2 single point on a slab in our DFT code, with a search for lower electronic states, 4 runs (54 to 61 atoms): 11 to 249 s each on 16 vCPUs (AMD EPYC, Intel Xeon).", "r²SCAN+rVV10 single point on a slab in our DFT code, with a search for lower electronic states, 3 runs (54 to 61 atoms): 105 to 235 s each on 16 vCPUs (Intel Xeon).", "optB88-vdW single point on a slab in our DFT code, with a search for lower electronic states, 3 runs (54 to 61 atoms): 50 to 126 s each on 16 vCPUs (AMD EPYC, Intel Xeon).", "RPBE single point on a slab in our DFT code, with a search for lower electronic states, 3 runs (54 to 61 atoms): 16 to 188 s each on 16 vCPUs (AMD EPYC, Intel Xeon).", "searches for saddles and their ends with a learned potential, and not DFT (61 atoms): 9 s on one shared H100.", "rev-vdW-DF2 force constants of an adsorbate by finite differences in our DFT code, 4 runs (61 atoms): 218 to 316 s each on 16 vCPUs (AMD EPYC, Intel Xeon)."]}